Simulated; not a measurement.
{"material": "amorphous Mg₀.₉Hf₀.₁O₀.₆₇N₀.₂₉ on GaN", "family": "amorphous insulators on GaN and silicon carbide", "design": {"channel": "GaN", "host": "Mg", "guest": "Hf", "share": 0.1, "nitrogen": 0.3}, "what": "one cell of amorphous Mg₀.₉Hf₀.₁O₀.₆₇N₀.₂₉", "formula": "Hf7Mg62N20O46", "method": "Quenched from the melt with the learned potential PET-MAD, which also gave the vibrations, and relaxed with its cell in r²SCAN (our DFT code). The gap with vibrations is from one snapshot, so its difference from the gap at rest is noisy. A gap is at Γ. It passes over one filled level for every 20 anions, and up to as many empty ones that are spread over fewer than ten atoms. The optical permittivity is from r²SCAN in VASP.", "check_against_measurements": {"summary": "Barriers for holes were compared with 18 photoemission values from three groups, mostly of simple oxides on GaN. A change of insulator within one group's values was 0.63 eV off, against 1.03 eV for predicting no change, but among the metal oxides alone it was hardly better than predicting no change. Barriers for electrons failed the same check (1.6 eV off, no better than no change), and oxynitrides, the interface's own dipole and the other properties are unchecked.", "properties": {"barrier for holes": {"bar": "missed, with an error in a change of 0.63 eV, where 0.5 was allowed and predicting no change gives 1.03", "least_change_taken_as_resolved": "0.65 eV"}}, "failed": {"barrier for electrons": "an error in a change of 1.63 eV, against a bar of 0.50 and 1.60 for predicting no change"}}, "known_limit": "Against 12 measured cases on GaN and SiC, ten of this method's conduction edges were within about 0.8 eV, as often high as low. MgO's was about 3 eV too low, and that of an oxide of Al and Ti 1.5 eV too high. So a change in the barrier for electrons between insulators was no better than predicting none.", "caveats": ["By our own rule, a cell is partly crystallised if its cations' strongest Bragg peak is over half a perfect crystal's. Glassy ones have 0.15 to 0.4 of it, and some lie between.", "The hybrid's gaps of these glasses can miss those of real films by about 2 eV either way. Silica's is 9.9 eV against a measured 8.9 (Afanas'ev and Stesmans, 2000), and MgO's barriers on GaN are 2.3 eV for holes and 0.1 for electrons, against a measured 1.2 and 2.8 (Supardan and colleagues, 2019)."], "quench_ps": 13.8, "partly_crystallised": false, "density_g_cm3": 3.689, "optical_permittivity_zz": 3.706, "gap_ev": {"r2scan": 2.069, "hse06": 2.795, "dielectric_dependent_pbe0": 3.661, "dielectric_dependent_pbe0_with_vibrations": 3.428}, "cations": {"Hf": {"anions_around": 5.143, "median_bond_angstrom": 2.082}, "Mg": {"anions_around": 4.129, "median_bond_angstrom": 2.048}}, "largest_force_left_ev_angstrom": 0.03, "structure_from_learned_potential": {"lattice_angstrom": [[11.92, 0.0, 0.0], [0.0, 11.92, 0.0], [0.0, 0.0, 11.92]], "sites_fractional": [["Mg", 0.9532, 0.2181, 0.3889], ["O", 0.6204, 0.6968, 0.9016], ["Mg", 0.5392, 0.9252, 0.3539], ["Mg", 0.6438, 0.2491, 0.9153], ["Mg", 0.3982, 0.4147, 0.84], ["Mg", 0.7914, 0.5268, 0.7717], ["O", 0.5398, 0.8717, 0.0265], ["N", 0.8326, 0.8724, 0.8995], ["Mg", 0.7716, 0.6103, 0.2064], ["N", 0.9266, 0.4404, 0.7082], ["Mg", 0.414, 0.134, 0.8455], ["O", 0.2964, 0.2294, 0.3396], ["Mg", 0.0853, 0.8815, 0.6215], ["Mg", 0.0381, 0.7878, 0.2897], ["Hf", 0.7046, 0.1829, 0.4732], ["O", 0.8709, 0.1212, 0.5075], ["Mg", 0.4064, 0.6248, 0.3709], ["Mg", 0.8432, 0.0412, 0.267], ["Mg", 0.6183, 0.526, 0.9211], ["O", 0.6038, 0.5516, 0.506], ["Mg", 0.6432, 0.7008, 0.4633], ["Mg", 0.1532, 0.2141, 0.2407], ["O", 0.0865, 0.1313, 0.3659], ["O", 0.4982, 0.7701, 0.4049], ["Mg", 0.8818, 0.7379, 0.4735], ["Mg", 0.2939, 0.4854, 0.5433], ["N", 0.883, 0.4834, 0.1978], ["Mg", 0.2373, 0.8817, 0.8357], ["Mg", 0.1846, 0.5813, 0.1917], ["N", 0.4391, 0.0054, 0.2431], ["Mg", 0.784, 0.7016, 0.9254], ["O", 0.1345, 0.5358, 0.5772], ["O", 0.9534, 0.3693, 0.4474], ["N", 0.1724, 0.1427, 0.0866], ["N", 0.0831, 0.89, 0.923], ["Mg", 0.608, 0.7257, 0.0664], ["O", 0.1351, 0.0247, 0.5579], ["Mg", 0.9898, 0.0948, 0.618], ["O", 0.3469, 0.7609, 0.8913], ["O", 0.6592, 0.4065, 0.2836], ["N", 0.768, 0.7665, 0.1186], ["Mg", 0.1434, 0.7809, 0.0455], ["O", 0.5798, 0.5622, 0.0903], ["O", 0.7909, 0.5401, 0.9342], ["N", 0.7984, 0.2133, 0.8325], ["O", 0.0431, 0.7401, 0.5578], ["O", 0.2905, 0.0332, 0.8069], ["O", 0.3411, 0.6224, 0.2171], ["Mg", 0.0097, 0.7695, 0.8348], ["Mg", 0.4395, 0.1521, 0.3211], ["Mg", 0.0767, 0.9738, 0.4054], ["N", 0.9356, 0.9448, 0.6876], ["N", 0.5345, 0.2251, 0.4456], ["Mg", 0.1984, 0.1681, 0.4835], ["Mg", 0.0119, 0.1912, 0.0574], ["Mg", 0.3844, 0.8357, 0.0316], ["Mg", 0.9682, 0.9978, 0.8534], ["Hf", 0.5684, 0.4109, 0.4246], ["Hf", 0.9523, 0.286, 0.8104], ["Mg", 0.2822, 0.2865, 0.6942], ["O", 0.0414, 0.2374, 0.6734], ["Mg", 0.3249, 0.3807, 0.2698], ["N", 0.2968, 0.2773, 0.8719], ["Mg", 0.4143, 0.5292, 0.1022], ["O", 0.3373, 0.1598, 0.5929], ["N", 0.4135, 0.424, 0.6665], ["O", 0.3071, 0.6585, 0.5127], ["Hf", 0.8072, 0.8435, 0.7253], ["Hf", 0.8058, 0.3308, 0.2244], ["O", 0.2436, 0.8398, 0.6685], ["O", 0.6635, 0.0586, 0.5804], ["O", 0.4459, 0.9544, 0.5637], ["Mg", 0.2011, 0.3758, 0.9903], ["Mg", 0.1944, 0.1392, 0.9063], ["O", 0.649, 0.0794, 0.974], ["Mg", 0.394, 0.7952, 0.5512], ["Mg", 0.8092, 0.9616, 0.4897], ["N", 0.8706, 0.6868, 0.7578], ["O", 0.7001, 0.9682, 0.3463], ["O", 0.1877, 0.41, 0.1754], ["O", 0.435, 0.3657, 0.152], ["O", 0.0273, 0.8329, 0.1412], ["O", 0.0778, 0.6259, 0.3156], ["Mg", 0.7938, 0.1399, 0.0066], ["Mg", 0.3051, 0.8814, 0.2683], ["O", 0.1315, 0.6181, 0.0352], ["Mg", 0.9566, 0.5187, 0.3645], ["O", 0.2172, 0.3288, 0.5412], ["Mg", 0.2469, 0.6272, 0.9072], ["Mg", 0.4957, 0.1133, 0.5892], ["N", 0.0127, 0.3771, 0.9687], ["Mg", 0.6923, 0.0976, 0.7476], ["Mg", 0.8475, 0.4209, 0.0165], ["Mg", 0.5885, 0.8906, 0.6179], ["Mg", 0.5773, 0.3465, 0.691], ["Mg", 0.594, 0.3956, 0.1232], ["O", 0.6498, 0.9255, 0.7648], ["O", 0.1788, 0.8434, 0.3679], ["Mg", 0.6645, 0.9231, 0.9276], ["Hf", 0.8893, 0.8776, 0.0605], ["O", 0.737, 0.8189, 0.5597], ["Mg", 0.5258, 0.567, 0.6508], ["Mg", 0.775, 0.8301, 0.2844], ["Mg", 0.4989, 0.7638, 0.8202], ["Mg", 0.5382, 0.0287, 0.09], ["O", 0.6346, 0.491, 0.7534], ["N", 0.1132, 0.6361, 0.7938], ["Mg", 0.0658, 0.3741, 0.5766], ["Mg", 0.3723, 0.293, 0.4872], ["O", 0.4267, 0.1197, 0.0124], ["Mg", 0.2133, 0.6761, 0.6596], ["O", 0.3281, 0.5006, 0.9625], ["Mg", 0.1571, 0.6877, 0.4459], ["O", 0.5479, 0.1865, 0.75], ["O", 0.7627, 0.6867, 0.3533], ["O", 0.7007, 0.3341, 0.5494], ["O", 0.0268, 0.1468, 0.8899], ["N", 0.8983, 0.0439, 0.1001], ["Mg", 0.0337, 0.54, 0.9152], ["O", 0.8925, 0.5776, 0.5121], ["O", 0.5357, 0.3705, 0.9395], ["N", 0.7389, 0.2999, 0.0743], ["Hf", 0.9925, 0.5957, 0.659], ["O", 0.5091, 0.7367, 0.6598], ["O", 0.7916, 0.1908, 0.3247], ["Mg", 0.0281, 0.4116, 0.1473], ["Mg", 0.1075, 0.9815, 0.082], ["Mg", 0.8383, 0.4255, 0.5543], ["O", 0.9771, 0.2669, 0.2104], ["N", 0.9214, 0.8904, 0.3706], ["Mg", 0.2909, 0.0046, 0.6389], ["Mg", 0.4089, 0.2801, 0.0169], ["N", 0.2558, 0.893, 0.1092], ["N", 0.4052, 0.4498, 0.4034], ["Mg", 0.3161, 0.0565, 0.1177]]}, "structure_after_r2scan": {"lattice_angstrom": [[11.936, -0.282, 0.085], [-0.282, 11.96, -0.09], [0.085, -0.09, 11.903]], "sites_fractional": [["Mg", 0.9487, 0.2151, 0.3808], ["O", 0.6213, 0.7018, 0.9049], ["Mg", 0.5479, 0.9193, 0.3334], ["Mg", 0.6311, 0.2511, 0.9203], ["Mg", 0.3925, 0.4117, 0.8259], ["Mg", 0.7962, 0.5219, 0.7735], ["O", 0.5481, 0.8721, 0.0441], ["N", 0.8305, 0.8753, 0.8962], ["Mg", 0.7765, 0.6077, 0.2049], ["N", 0.9286, 0.4336, 0.7062], ["Mg", 0.4017, 0.1438, 0.842], ["O", 0.2992, 0.2229, 0.3307], ["Mg", 0.0823, 0.8825, 0.6084], ["Mg", 0.0411, 0.7839, 0.2911], ["Hf", 0.7044, 0.1861, 0.4909], ["O", 0.8708, 0.1209, 0.5067], ["Mg", 0.4083, 0.6246, 0.3657], ["Mg", 0.7982, 0.0593, 0.2487], ["Mg", 0.616, 0.5291, 0.9212], ["O", 0.6198, 0.5529, 0.508], ["Mg", 0.6443, 0.7045, 0.4613], ["Mg", 0.1566, 0.219, 0.2377], ["O", 0.084, 0.1363, 0.3618], ["O", 0.5039, 0.7712, 0.3994], ["Mg", 0.8825, 0.73, 0.4756], ["Mg", 0.2975, 0.4875, 0.546], ["N", 0.8833, 0.4795, 0.1985], ["Mg", 0.2362, 0.8836, 0.8401], ["Mg", 0.1869, 0.5755, 0.1927], ["N", 0.4463, 0.0119, 0.2409], ["Mg", 0.7861, 0.7014, 0.9249], ["O", 0.1414, 0.5271, 0.5903], ["O", 0.9579, 0.3654, 0.4459], ["N", 0.1691, 0.1356, 0.09], ["N", 0.0741, 0.8881, 0.9309], ["Mg", 0.6151, 0.7267, 0.0721], ["O", 0.1367, 0.0278, 0.5493], ["Mg", 0.9933, 0.095, 0.613], ["O", 0.3558, 0.7674, 0.881], ["O", 0.6539, 0.409, 0.2864], ["N", 0.7812, 0.7613, 0.1153], ["Mg", 0.1385, 0.7771, 0.0494], ["O", 0.5803, 0.5643, 0.0918], ["O", 0.7923, 0.5405, 0.9371], ["N", 0.7934, 0.2267, 0.8367], ["O", 0.059, 0.7302, 0.5611], ["O", 0.2759, 0.0395, 0.8093], ["O", 0.3431, 0.6242, 0.2143], ["Mg", 0.0118, 0.7718, 0.8249], ["Mg", 0.442, 0.1534, 0.3326], ["Mg", 0.0778, 0.9776, 0.3956], ["N", 0.9389, 0.9421, 0.6844], ["N", 0.5355, 0.2264, 0.4599], ["Mg", 0.2067, 0.1699, 0.4699], ["Mg", 0.0027, 0.1659, 0.0704], ["Mg", 0.3932, 0.83, 0.0271], ["Mg", 0.9694, 0.9945, 0.8484], ["Hf", 0.5684, 0.4135, 0.432], ["Hf", 0.9521, 0.2894, 0.8153], ["Mg", 0.2317, 0.2544, 0.6998], ["O", 0.057, 0.2345, 0.6839], ["Mg", 0.3278, 0.3784, 0.2766], ["N", 0.2841, 0.2785, 0.8704], ["Mg", 0.4128, 0.5318, 0.097], ["O", 0.3339, 0.1577, 0.602], ["N", 0.4288, 0.4231, 0.6554], ["O", 0.3069, 0.6623, 0.5079], ["Hf", 0.8061, 0.8394, 0.7234], ["Hf", 0.7943, 0.3315, 0.2258], ["O", 0.2318, 0.8463, 0.6741], ["O", 0.6588, 0.0606, 0.5937], ["O", 0.4428, 0.9525, 0.5758], ["Mg", 0.1944, 0.3848, 0.9786], ["Mg", 0.1833, 0.139, 0.9144], ["O", 0.6456, 0.076, 0.9535], ["Mg", 0.4046, 0.7931, 0.5453], ["Mg", 0.8196, 0.9578, 0.4836], ["N", 0.8714, 0.6863, 0.7515], ["O", 0.7081, 0.9563, 0.3412], ["O", 0.1819, 0.403, 0.183], ["O", 0.4267, 0.374, 0.148], ["O", 0.0298, 0.8445, 0.1488], ["O", 0.0833, 0.6258, 0.3144], ["Mg", 0.7884, 0.1454, 0.9953], ["Mg", 0.3107, 0.8845, 0.2604], ["O", 0.1378, 0.6163, 0.0389], ["Mg", 0.9619, 0.5146, 0.3624], ["O", 0.2194, 0.3241, 0.5412], ["Mg", 0.2514, 0.6318, 0.9029], ["Mg", 0.4923, 0.1124, 0.5978], ["N", 0.0099, 0.3836, 0.9655], ["Mg", 0.6778, 0.0931, 0.7683], ["Mg", 0.8409, 0.416, 0.0126], ["Mg", 0.5925, 0.8981, 0.6145], ["Mg", 0.5839, 0.3483, 0.6981], ["Mg", 0.5874, 0.4009, 0.1286], ["O", 0.6399, 0.9107, 0.7698], ["O", 0.1848, 0.8498, 0.3615], ["Mg", 0.6676, 0.9151, 0.9318], ["Hf", 0.8957, 0.8815, 0.0546], ["O", 0.7368, 0.8223, 0.5586], ["Mg", 0.5392, 0.567, 0.6504], ["Mg", 0.7964, 0.827, 0.2848], ["Mg", 0.5133, 0.7705, 0.8086], ["Mg", 0.5373, 0.0358, 0.0808], ["O", 0.639, 0.4962, 0.7571], ["N", 0.1133, 0.6405, 0.798], ["Mg", 0.0686, 0.3704, 0.5756], ["Mg", 0.3836, 0.3009, 0.5279], ["O", 0.4298, 0.1322, 0.0096], ["Mg", 0.2087, 0.6844, 0.6556], ["O", 0.328, 0.504, 0.9532], ["Mg", 0.1663, 0.6987, 0.438], ["O", 0.5428, 0.1883, 0.7563], ["O", 0.7651, 0.6846, 0.3516], ["O", 0.7046, 0.3355, 0.5636], ["O", 0.0153, 0.1457, 0.8978], ["N", 0.8713, 0.0428, 0.0987], ["Mg", 0.032, 0.5484, 0.922], ["O", 0.9, 0.5726, 0.5098], ["O", 0.5287, 0.374, 0.9323], ["N", 0.7238, 0.2976, 0.0772], ["Hf", 0.9977, 0.59, 0.6581], ["O", 0.5146, 0.7329, 0.6497], ["O", 0.7748, 0.1971, 0.3326], ["Mg", 0.0228, 0.4015, 0.1438], ["Mg", 0.123, 0.973, 0.0836], ["Mg", 0.8439, 0.4228, 0.5532], ["O", 0.9612, 0.2593, 0.2066], ["N", 0.9337, 0.8741, 0.387], ["Mg", 0.2865, 0.0015, 0.6387], ["Mg", 0.3992, 0.2896, 0.013], ["N", 0.2655, 0.8921, 0.0999], ["N", 0.4108, 0.4538, 0.4056], ["Mg", 0.3215, 0.0645, 0.1189]]}, "run_times": ["r²SCAN and HSE06 on the channel's crystal in our DFT code (4 atoms): 11 s on 16 vCPUs (Intel Xeon).", "melt, quench and vibrations of the glass with PET-MAD, 6 runs (135 atoms): 2,556 to 2,738 s each on 4 vCPUs (AMD EPYC).", "r²SCAN relaxation of the glass in our DFT code, 6 runs (135 atoms): 140 to 1,741 s each on 16 vCPUs (AMD EPYC, Intel Xeon).", "levels of the glass in our DFT code, once with HSE06 and twice with dielectric-dependent PBE0, 6 runs (135 atoms): 454 to 996 s each on 16 vCPUs (AMD EPYC, Intel Xeon).", "melt and quench of the insulator on the channel with PET-MAD, 10 runs (313 atoms): 1,336 to 3,132 s each on 16 vCPUs (AMD EPYC).", "r²SCAN relaxation of the stack in our DFT code, 10 runs (403 atoms): 524 to 1,206 s each on 16 vCPUs (AMD EPYC, Intel Xeon)."]}